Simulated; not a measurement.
{"formula": "RbHgAuS2", "space_group": "P2/c", "property": "Bader charges", "method": {"name": "r²SCAN+rVV10, with Bader's analysis of the density", "program": "our DFT code", "known_error": "In our tests on over 100 crystals, our DFT code's and VASP's mean charges of an element differed by 0.01 e in the median, and by about 0.3 e at most, in perchlorates, where our DFT code's match a calculation with all the electrons."}, "notes": ["A Bader charge is not an oxidation state: in a salt it's usually smaller, and in an alloy it also counts how the atoms share the space.", "Our own script averages the atoms' charges, and gives any maximum of the density on a bond between two like atoms of a non-metal or metalloid to those atoms.", "The values leave out spin–orbit coupling.", "The remaining notes are on the crystal's structure and ground state.", "The gap in r²SCAN+rVV10 is typically 20 to 30% too narrow, by our tests."], "values": {"mean_charges_e": {"Rb": 0.83, "Hg": 0.55, "Au": 0.01, "S": -0.7}, "mean_basin_volumes_Å3": {"Rb": 28.2, "Hg": 22.6, "Au": 27.8, "S": 28.9}}, "structure": {"cell": {"a": 6.958, "b": 5.684, "c": 7.209, "beta": 107.03}, "sites": [["Rb", "2e", 0, 0.2887, 0.25], ["Hg", "2f", 0.5, 0.985, 0.25], ["Au", "2b", 0.5, 0.5, 0], ["S", "4g", 0.2682, 0.1987, 0.9398]], "relaxed_in": "r²SCAN+rVV10", "starting_structure": "a calculated one from the Alexandria database"}, "ground_state": {"method": "r²SCAN+rVV10", "program": "our DFT code", "energy_above_hull_meV_per_atom": 20, "magnetic_order": "none"}, "run_times": {"this_property": ["Our DFT code, r²SCAN+rVV10 single point with Bader charges (10 atoms, 150 k-points): 10 s on 16 vCPUs (Intel Xeon)."]}}